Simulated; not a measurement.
{"step": "SiH4* → SiH3* + H*", "covered_by": "(Cp)*, 6 in the cell, or 4.0 a nm²", "abbreviations": {"Cp": "cyclopentadienyl, C5H5"}, "face": "CoSi₂(111)", "about": "Part of a network of reactions for the thermal atomic layer deposition of CoSi2 on itself. The slab was cut from the crystal at rev-vdW-DF2's lattice (a = 5.349 Å), and is 10.7 Å thick, with its lowest 50% of atoms held and Si outermost. In rev-vdW-DF2 it had the lowest surface energy of 18 endings of 9 low-index faces that aren't polar, each in its smallest cell, at chemical potentials midway between those of the film's equilibria with its two neighbouring solids. In rev-vdW-DF2's tests of this slab with Cl, CO and an adatom, a finer k-mesh than the energies' moved an energy of adsorption by up to 0.02 eV (1.6%), a wider cell (where the site was the same) by 0.01 eV (1.2%), and more held layers by 0.09 eV (7.5%), where the percentages are of those energies' mean size.", "method": "Plane-wave PAW DFT in our DFT code. rev-vdW-DF2 made the structures and vibrations, from starts that learned potentials proposed, and r²SCAN+rVV10, optB88-vdW and RPBE are single points on those structures. optB88-vdW is close kin to rev-vdW-DF2, so their agreement shows little. RPBE has no dispersion, so it binds large fragments too weakly, to the slab and to each other. A star marks what is adsorbed. Energies are electronic, with no zero-point energy unless they say so. PET-MAD ran with D3 dispersion. The slab is Co48Si96, with its lowest 72 atoms held, in a cell of 1.49 nm² by 30 Å, with a dipole correction. Its k-mesh is 2×2 shifted for structures and 3×3 shifted for energies, which are extrapolated from a Gaussian smearing of 0.2 eV. Each energy had a search for lower electronic states. rev-vdW-DF2's also tested for a magnet, and the other methods have spin only where it found one. In a bond or a structure the slab's atoms are marked (s) and the layer's (l), and z is from the slab's highest atom under the layer alone. Atoms count as bonded within 1.22 times the sum of their covalent radii plus 0.1 Å, and hollows of different stacking aren't told apart. Wavenumbers are with the slab held still, so by the reduced mass the stretch of a bond to one of its atoms is too low, by up to about half where that atom is much the lighter. The layer is held still too, so the stretch of a heavy atom's bond to one of its light atoms can be several times too low. The layer's copies are spectators, and whatever the equation names is added to them. Every structure has that same count, which stay whole on the slab but are arranged anew, and its energy is taken against the layer alone, as its own search arranged it, which needn't be the lowest way. What is added can squeeze the spectators into the rest of a small cell, which can cost more than on a wide face at this coverage. Only a metal atom that is added, bare or in a complex, may bond to spectators, and not if one of its ligands is their like. Any other bond to one counts as another species, and so as another step. Whether such a layer would form, or last at a process's temperature, isn't tested here. Each reactant and product is at its lowest found, in a cell of its own with the whole layer. But SiH4* was sought by landing the free molecule, so a lower form may lie behind a barrier. A path may pass through such a form, and the values still count from the given one.", "the_layer_alone_in_rev-vdW-DF2": {"copies_by_their_bonds": {"C to 1 Si": 3, "C to 1 Co; C to 1 Si (×2)": 1, "C to 1 Co; C to 1 Co and 1 Si; C to 1 Si": 1, "C to 1 Co and 1 Si (×4); C to 1 Si": 1}}, "search": "The learned potential PET-MAD began 18 scans and 40 guesses with the bonds half made, tried tops in 112 further arrangements of the spectators, and refined the lowest. DFT tried 3 of its lowest paths, and a lower one may exist. Moves between sites, of the spectators too, are taken to be faster than the step.", "known_errors": ["Against 15 barriers of small molecules on Ru, Rh, Ir and NiAl, derived from measurements (three are those of functionals that match molecular beams, one of them RPBE), the mean absolute error was 0.41 eV (46% of the mean size) in rev-vdW-DF2, 0.50 (55%) in r²SCAN+rVV10, 0.35 (39%) in optB88-vdW and 0.16 (18%) in RPBE. On average rev-vdW-DF2 put the 7 from the gas 0.56 eV (77%) too low, the 5 splittings on the surface 0.29 eV (31%) too low and the 3 recombinations 0.28 eV (22%) too high. In rev-vdW-DF2, 29 differences between them of over 0.2 eV (0.87 on average) were 58% off, and 86% had the right sign. So rev-vdW-DF2 missed our pass mark (0.2 eV and 25%, with differences under 50% off and 85% right in sign). RPBE met it. Trends between faces are barely tested. No measured case had a halogen, a precursor or a large ligand, or was on Mo or a silicide.", "That check is of clean faces. Among spectators only two values were checked, water's binding among O on Ru and CO's barrier to burning among O on Rh (with 0.44 of a layer, against the measured 0.5), and the mean absolute error was 0.18 eV (20% of the mean size) in rev-vdW-DF2, 0.33 (37%) in r²SCAN+rVV10, 0.18 (21%) in optB88-vdW and 0.27 (30%) in RPBE. These are too few for a pass.", "A lower arrangement may exist. A fragment that is no step's reactant has seldom had such a start.", "Of 161 random states and tops on covered faces, a search twice as long from another seed found one lower by over 0.1 eV for 29 (18%), by 1.12 eV at most, and only a higher one for 25. It found one for 1 of the 2 that had none.", "In 14 random cases with no spin in the narrower cells, VASP's r²SCAN+rVV10 gave the saddles' heights over their two ends within 0.008 eV of this program's on average (1.0% of their mean size), and 0.04 eV at worst."], "outcome": "The top is a saddle that was converged on DFT's forces, with a negative curvature along its mode. DFT relaxations from its two sides gave the structures before and after it. Those could stop at 0.05 eV/Å, so either may be a shelf and no true minimum. It's the highest point of a path of several stages, not all of which DFT followed. The reactants are still whole on both sides of this saddle, so it only changes how they're bound. ", "top_above_the_reactants_eV": {"covered": {"rev-vdW-DF2": 0.55, "r²SCAN+rVV10": 0.61, "optB88-vdW": 0.48, "RPBE": 1.21, "range": "0.73 eV, 102% of their mean size (0.13 eV without RPBE)"}}, "top_above_the_free_molecule_eV": {"covered": {"rev-vdW-DF2": 0.28, "r²SCAN+rVV10": 0.34, "optB88-vdW": 0.13, "RPBE": 1.38, "range": "1.25 eV, 235% of their mean size (0.21 eV without RPBE)", "signs": "agree"}}, "top_above_the_products_eV": {"covered": {"rev-vdW-DF2": 1.22, "r²SCAN+rVV10": 1.35, "optB88-vdW": 1.24, "RPBE": 1.31, "range": "0.13 eV, 10% of their mean size (0.13 eV without RPBE)"}}, "reaction_energy_eV": {"covered": {"rev-vdW-DF2": -0.67, "r²SCAN+rVV10": -0.74, "optB88-vdW": -0.76, "RPBE": -0.1, "range": "0.66 eV, 116% of their mean size (0.09 eV without RPBE)", "signs": "agree"}, "clean": {"rev-vdW-DF2": -1.02, "r²SCAN+rVV10": -1.31, "optB88-vdW": -0.86, "RPBE": -0.82}}, "rates": {"about": "By transition-state theory, at kT/h over the highest in free energy of the top and the two sides, with no tunnelling, diffusion or count of equivalent paths. Where two fragments meet, a constant is per site, and is to be multiplied by both coverages. The adsorbate's atoms vibrate harmonically on a rigid slab, with imaginary modes and those under 50 cm⁻¹ raised to that, which understates the entropy of what is loosely bound. They leave out the layer's own vibrations and the entropy of its arrangements.", "°C": [200, 300, 400], "forward": {"rev-vdW-DF2_zero_point_change_to_the_top_eV": -0.02, "rev-vdW-DF2_prefactor_over_the_top_at_300_°C_per_s": "1.4e+11", "log10_rate_constant_per_s": {"rev-vdW-DF2": [5.6, 6.5, 7.2], "r²SCAN+rVV10": [4.9, 6.0, 6.7], "optB88-vdW": [6.3, 7.1, 7.7], "RPBE": [-1.5, 0.7, 2.3], "range": [7.8, 6.4, 5.4], "range_without_RPBE": [1.4, 1.1, 1.0]}}, "backward": {"rev-vdW-DF2_zero_point_change_to_the_top_eV": -0.03, "rev-vdW-DF2_prefactor_over_the_top_at_300_°C_per_s": "2.7e+13", "log10_rate_constant_per_s": {"rev-vdW-DF2": [0.8, 3.0, 4.6], "r²SCAN+rVV10": [-0.6, 1.9, 3.6], "optB88-vdW": [0.5, 2.8, 4.4], "RPBE": [-0.3, 2.2, 3.9], "range": [1.4, 1.1, 1.0], "range_without_RPBE": [1.4, 1.1, 1.0]}}, "from_the_gas": {"about": "Of an ideal gas that is trapped at every collision, and then either leaves or takes this step, on 15 sites a nm². It assumes a free way to where the path begins, which may be a ready hole in the layer, so the real chance may be orders of magnitude lower.", "collisions_per_site_and_s_at_10_Pa": [14000.0, 13000.0, 12000.0], "log10_chance_per_collision_if_the_way_in_is_free": {"rev-vdW-DF2": [-5.9, -5.2, -4.8], "r²SCAN+rVV10": [-6.5, -5.8, -5.2], "optB88-vdW": [-4.3, -3.9, -3.6], "RPBE": [-17.6, -14.9, -13.0], "range": [13.3, 11.0, 9.4], "range_without_RPBE": [2.2, 1.9, 1.6]}}}, "in_rev-vdW-DF2": {"apart": {"SiH4*": "it lies clear of the slab", "H*": "H to 1 Co and 1 Si", "SiH3*": "Si to 1 Co and 1 Si"}, "along_the_path": {"before": {"eV_against_the_top_on_the_structures_mesh": -0.18, "parting_Si1–H3_Å": 1.49, "bonded": "it lies clear of the slab"}, "top": {"eV_against_the_top_on_the_structures_mesh": 0.0, "parting_Si1–H3_Å": 1.56, "bonded": "H to 1 Co"}, "after": {"eV_against_the_top_on_the_structures_mesh": -0.41, "parting_Si1–H3_Å": 1.85, "bonded": "Si to 1 Co and 1 Si; H to 1 Co and 1 Si"}}, "at_the_top": {"bonds_to_the_slab_Å": {"H3–Co(s)": [1.79]}, "own_bonds_Å": {"Si1–H2": 1.5, "Si1–H3": 1.56, "Si1–H4": 1.49, "Si1–H5": 1.49}, "bader_charge_e": 0.0, "bader_charges_e": {"Si1": 2.54, "H2": -0.64, "H3": -0.6, "H4": -0.64, "H5": -0.65}, "work_function_eV": {"the_layer_alone": 4.06, "with_it": 3.98}, "wavenumbers_cm-1": "27 115 121 156 221 388 717 803 866 893 924 1713 2123 2196 2208", "to_the_nearest_spectators_Å": ["H5–H(l) 1.91", "H4–H(l) 2.56", "H5–H(l) 2.64"], "structure_Å": "Si1 0.00 0.00 2.49; H2 1.09 -0.33 3.46; H3 0.68 0.18 1.10; H4 -0.69 1.25 2.90; H5 -0.98 -1.12 2.45; Co(s) 0.53 0.05 -0.68; H(l) -2.01 -2.68 2.08; H(l) -3.25 1.28 2.99; H(l) -3.48 -0.42 2.00"}}, "notes": ["Some of the clean face's values are from a cell of another width.", "On the clean face, the Si–H distance is already 2.01 Å in the minimum before the saddle, which is past what counts as a bond. ", "The two faces' tops are bound in unlike ways, so their difference includes a change of path.", "Where a top lies below the reactants or the products, the barrier is only the rise to the higher of those.", "In RPBE the reactant lies above the free molecule at this structure, so barriers and rates from that state mean little there."], "doubts": ["Some of these results are doubtful; see the notes after them."], "notes_on_the_results": {"doubts": ["On a rigid slab the saddle has no imaginary mode, so its lowest one is left out of the rates."]}, "run_times": ["a search for a fragment's layers with the learned potential PET-MAD (244 atoms): 6,794 s on 16 vCPUs (AMD EPYC).", "anneals by molecular dynamics, and relaxations with a learned potential, and not DFT (204 atoms): 115 s on one shared H100.", "relaxations with a learned potential, and not DFT (204 atoms): 3 s on one shared H100.", "rev-vdW-DF2 relaxation of a slab in our DFT code, 5 runs (204 atoms): 220 to 550 s each on 16 vCPUs (AMD EPYC, Intel Xeon).", "rev-vdW-DF2 single point on a slab in our DFT code, with a search for lower electronic states, 2 runs (204 to 209 atoms): 369 to 721 s each on 32 vCPUs (AMD EPYC, Intel Xeon).", "a search for a fragment's poses with the learned potential PET-MAD (149 atoms): 226 s on 16 vCPUs (AMD EPYC).", "a search for a step's saddles with the learned potential PET-MAD, 3 runs (149 to 209 atoms): 4,219 to 10,514 s each on 16 vCPUs (Intel Xeon).", "a search for a fragment's poses among spectators with the learned potential PET-MAD (209 atoms): 1,325 s on 16 vCPUs (Intel Xeon).", "rev-vdW-DF2 search for a saddle and its ends in our DFT code, with the learned potential PET-MAD choosing the steps, 4 runs (209 atoms): 485 to 3,247 s each on 16 vCPUs (AMD EPYC, Intel Xeon).", "r²SCAN+rVV10 single point on a slab in our DFT code, with a search for lower electronic states, 2 runs (204 to 209 atoms): 183 to 197 s each on 32 vCPUs (AMD EPYC).", "optB88-vdW single point on a slab in our DFT code, with a search for lower electronic states, 2 runs (204 to 209 atoms): 64 to 70 s each on 32 vCPUs (AMD EPYC).", "RPBE single point on a slab in our DFT code, with a search for lower electronic states, 2 runs (204 to 209 atoms): 45 to 59 s each on 32 vCPUs (AMD EPYC).", "rev-vdW-DF2 single point on a slab in our DFT code, with a search for lower electronic states (204 atoms): 80 s on 16 vCPUs (AMD EPYC).", "rev-vdW-DF2 force constants of an adsorbate by finite differences in our DFT code (209 atoms): 1,140 s on 16 vCPUs (Intel Xeon)."]}